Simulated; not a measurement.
{"formula": "K2(OH)Br", "space_group": "P2_1/m", "property": "point defect", "of": {"defect": "Se on Br's site"}, "method": {"name": "HSE06 supercell at one k-point, with the atoms held where r²SCAN left them after a search in PBEsol, and corrected for its size", "program": "VASP 6.6.1, with our DFT code for the band gap and the permittivities, and pydefect 0.10.1 for the correction"}, "notes": ["Charges from +3 to −1 were calculated, in a supercell of 50 atoms whose images lie 10.0 Å apart. There, at one mean-value k-point, away from Γ, VASP relaxed 16 defect structures with PBEsol, and then, with r²SCAN, the best at each charge that the defect held. A relaxation stops, often at its first step in the second functional, once it is predicted to gain under 4 meV more in the first or 8 meV in the second, and that gain is counted. One that runs out of steps may have up to 50 meV left. The size correction (after Kumagai and Oba) uses a static permittivity of 5.4 to 6.2 by axis.", "Only the nearest neighbours are listed, so longer bonds may be left out.", "The remaining notes are on the crystal's structure and ground state.", "The gap in r²SCAN is typically 20 to 30% too narrow, by our tests."], "caution": "Some of these results are doubtful; see the notes after them.", "values": {"host_band_gap_eV": 5.17, "stable_charges": [3, 2, 0, -1], "transition_levels": [{"charges": "+3/+2", "above_valence_band_eV": 0.73, "below_conduction_band_eV": 4.44}, {"charges": "+2/0", "above_valence_band_eV": 1.29, "below_conduction_band_eV": 3.88}, {"charges": "0/-1", "above_valence_band_eV": 2.52, "below_conduction_band_eV": 2.65}]}, "structure": {"cell": {"a": 6.71, "b": 4.248, "c": 8.47, "beta": 108.15}, "sites": [["K", "2e", 0.205, 0.25, 0.3818], ["K", "2e", 0.2098, 0.25, 0.966], ["O", "2e", 0.8135, 0.25, 0.8281], ["H", "2e", 0.6622, 0.25, 0.7887], ["Br", "2e", 0.6784, 0.25, 0.3]], "relaxed_in": "r²SCAN", "starting_structure": "a calculated one from the Materials Project"}, "ground_state": {"method": "r²SCAN", "program": "our DFT code", "energy_above_hull_meV_per_atom": 3, "magnetic_order": "none"}, "notes_on_the_results": {"notes": ["VASP then ran HSE06 on five of the defect's structures and on the perfect cell, with the atoms held. Those are the states that were stable in r²SCAN or might become so, and the hybrid hasn't tested any other charge. The valence-band top is the perfect cell's highest level, moved by r²SCAN's step from its k-point to the true top, and the gap of 5.2 eV is HSE06's by our DFT code.", "As the Fermi level rises through the gap, the defect's charge goes from +3 to +2, then 0, then −1. (+3/+2) lies 0.73 eV above the valence-band top and 4.44 eV below the conduction-band bottom. (+2/0) lies 1.29 eV above the valence-band top and 3.88 eV below the conduction-band bottom. It takes more than one electron at once (negative U), and there the charge +1 lies 0.35 eV higher. (0/−1) lies 2.52 eV above the valence-band top and 2.65 eV below the conduction-band bottom.", "Counting from the valence-band top, the study from r²SCAN's energies, in the same gap, has (+3/+2) at 0.45 eV; (+2/0) at 1.14 eV; (0/−1) at 2.45 eV.", "At a charge of −1, it has 2 H at 2.78 Å and 7 K at 3.23 to 3.34 Å, where Br had 2 H at 3.04 Å and 7 K at 3.33 to 3.51 Å. At a charge of 0, with one unpaired electron and 88% of the atoms' spin on one Se, it has 2 H at 2.97 Å and 7 K at 3.36 to 3.45 Å, where Br had 2 H at 3.04 Å and 7 K at 3.33 to 3.51 Å. At a charge of +2, with one unpaired electron and 95% of the atoms' spin on one Se and one O, it has 1 O at 1.87 Å, 2 H at 2.33 to 2.55 Å and 4 K at 3.25 to 3.48 Å, where Br had 2 H at 3.04 Å and 7 K at 3.33 to 3.51 Å (of which 3 K are now 3.72 to 4.15 Å away), and lies 0.7 Å off the site, and one O atom has moved 1.6 Å towards the defect's site. At a charge of +3, it has 2 O at 1.82 Å, 2 H at 2.26 to 2.31 Å and 2 K at 3.34 to 3.41 Å, where Br had 2 H at 3.04 Å and 7 K at 3.33 to 3.51 Å (of which 5 K are now 3.55 to 4.20 Å away), and lies 0.5 Å off the site, and 2 O atoms have moved 1.4 to 1.6 Å towards the defect's site.", "In the study in r²SCAN, the last hole at a charge of +3 is bound hardly more deeply, if at all, than one that traps itself in the perfect crystal, which gains 0.96 eV with its self-interaction avoided. So it may belong or pass to the host, and that charge may not be stable. HSE06 often makes so wide a gap too narrow, by a few tenths of an eV or, in the widest, by over 2 eV, so levels may lie further from one edge or both than is given, and one just inside the true gap may be missed."], "on_the_method": {"known_error": "Only two deep acceptors' levels were checked, which were 0.06 and 0.13 eV deeper than measured."}}, "run_times": {"this_property": ["Our DFT code, r²SCAN single point (10 atoms, 36 k-points): 10 s on 4 vCPUs (Intel Xeon).", "Our DFT code, HSE06 single point with band energies (10 atoms, 30 k-points, bands at 3 k-points): 43 s on 16 vCPUs (Intel Xeon).", "Our DFT code, r²SCAN single point with band energies (10 atoms, 96 k-points, bands at 4 k-points): 13 s on 4 vCPUs (Intel Xeon).", "Our DFT code, r²SCAN DFPT Γ-point phonons, permittivity and Born charges with their ground state (10 atoms, 36 k-points, further k-points of its own for the field's response): 19 s on 16 vCPUs (AMD EPYC).", "pydefect, finite-size charge corrections, 21 runs: 1 to 3 s each on 4 vCPUs, summing to 42 s.", "Its runs, timed or not, include those on the perfect crystal, and the semilocal search for the defect's structures."]}}